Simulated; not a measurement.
{"step": "C–H + H in a bond of the channel → bare C + H₂, in a cell of charge −1", "site": "a dangling bond on C, backed by three C (a C on a Si site of the top layer)", "place": "0.9 Å into the 4H-SiC from interface 1, the Si face, (0001), of 4H-SiC under SiO₂", "stack": "SiO₂ on the polar faces of 4H-SiC (model 4)", "series": ["H that takes the H off one passivated site (at H183, a dangling bond on C, backed by three C (a C on a Si site of the top layer)) in a stack of SiO₂ on the polar faces of 4H-SiC (model 4), by that H"], "model": "The clean cell has 280 atoms and is 11.1 × 11.1 Å in the plane. It repeats 15 Å of 4H-SiC and 11 Å of amorphous SiO₂, with no vacuum. In the plane the 4H-SiC has r²SCAN's lattice constant (a = 3.078 Å). The film is one small, fully bonded network of about 2.3 g/cm³, which stands in for the glass. Interface 1 has 11 Si–O bonds to the film, with one C adatom on a hollow between three Si (the H3 site) and one C atom on a Si site of the top plane. Interface 2 has six C–Si and three C–O bonds to the film. The cell is one of 48 networks that were annealed by switching bonds under a model of springs, with eight H atoms on chosen sorts of site. The learned potential PET-MAD relaxed the lowest, and r²SCAN chose among eight for a low energy, a clean gap, a small field in the channel and a usual density. The cell was aged until 47 anneals and pushes with PET-MAD proposed nothing that r²SCAN put 0.01 eV lower. r²SCAN then relaxed its atoms and its period. A real interface has many local structures, and this is only one.", "method": "Plane-wave PAW DFT in our DFT code, with waves that fade out about a cutoff of 510 eV and end at 561, the one k-point (¼, ¼, ¼) and 0.01 eV of Gaussian smearing. A model of springs sketched routes for this step, with its possible partners and the sides from which they meet. A learned potential followed those, and proposed 2 routes. The meta-GGA r²SCAN took a single point at each one's top, and relaxed the ends of the lowest 1, with all atoms free in a fixed lattice. It ran a climbing-image nudged elastic band of five inner images on 1 of them. The screened hybrid HSE06 then relaxed that route's ends and band again. The values in the double range-separated hybrid HISS are single points on HSE06's structures. A charge's periodic images are removed by this study's own solution of Komsa and Pasquarello's model for layered dielectrics. A band edge is the bulk's in the same functional, lined up by the potential in its layer. Every functional's start, top and end were solved with a search for lower electronic states. This is one step at one site of one model, and another mechanism can be lower. The energies have no vibrations, tunnelling or temperature.", "known_errors": "Against 10 measured activation energies of H₂'s reaction with dangling bonds and of the H's loss, with zero-point terms, HSE06 was 0.35 eV off on average (16% of their size). That missed our marks, but beat predicting no change between like cases. The others' mean misses were: HISS 0.36 eV (17%), r²SCAN 0.39 eV (18%). At the Si and Ge of a channel, its barriers counted from H₂ in the gas were on average 0.33 eV too low (21%), and its energies to free an H atom 0.48 eV too high (18%). Some of the measured barriers count from H₂ dissolved in the oxide, which could move that first error by 0.1 eV (6%) either way. Those are all in Si, SiGe, SiC or SiO₂, and no other material's, passivant's or step's energy was checked. This stack's HSE06 barrier for holes from 4H-SiC into amorphous SiO₂, at its (0001) face, is 0.30 eV (11%) under the median of 4 laboratories' measurements, which span 1.1 eV. This stack's HSE06 barrier for electrons from the valence edge of 4H-SiC into amorphous SiO₂, at its (0001) face, is 1.05 eV (18%) under one laboratory's measurement. In 162 cases drawn at random, a wider search from another seed found a top over 0.1 eV lower in r²SCAN for 11, by up to 1.05 eV (65% of its barrier). In 124 cases, VASP's r²SCAN barrier on the same structures differed by 0.01 eV on average (0.9%). A site alone was relaxed once from the clean stack's structure, with no search for lower forms. ", "notes": ["In HSE06 and r²SCAN H282 starts on Si172 alone, and not midway in a bond."], "conventions": "The reaction energy is the end's less the start's. Each is this route's own local minimum, with the reactants or the products side by side, and their lowest form can lie well under it. Atoms keep their numbers in the clean stack, but for added ones and the site's own H, which follow those, and z runs across the layers. Each near atom is given in one periodic image, so a bond may cross the cell's edge. An IAO charge is an atom's charge in our DFT code's intrinsic atomic orbitals. This thin cell's gap is wider than the bulk's, so it can hold a carrier on atoms that it would leave in a thick layer.", "bonds_in_HSE06": {"broken": ["C169–H281", "Si172–H282"], "formed": ["H281–H282"]}, "barrier_eV": {"HSE06": 1.78, "HISS": 1.97, "r²SCAN": 1.65}, "reverse_barrier_eV": {"HSE06": 0.45, "HISS": 0.47, "r²SCAN": 0.5}, "reaction_energy_eV": {"HSE06": 1.33, "HISS": 1.51, "r²SCAN": 1.15}, "eV over the neutral dangling bond alone, H₂ in the gas and an electron at the conduction edge of 4H-SiC": {"start": {"HSE06": -0.96, "HISS": -1.12, "r²SCAN": -0.81}, "top": {"HSE06": 0.83, "HISS": 0.85, "r²SCAN": 0.85}, "end": {"HSE06": 0.38, "HISS": 0.38, "r²SCAN": 0.35}}, "agreement_of_the_functionals": {"spread_of_the_barrier": "0.32 eV, or 18% of HSE06's barrier", "all_give_the_reaction_energy_one_sign": true}, "paths": {"HSE06": {"distance_along_it_angstrom": [0.0, 0.57, 1.26, 1.87, 2.34, 3.01, 3.54], "uncorrected_energy_eV": [0.0, 0.67, 1.79, 1.65, 1.51, 1.39, 1.36], "lengths_angstrom": {"C155–H282": [2.38, 2.53, 2.69, 3.06, 3.35, 3.75, 4.1], "C169–H281": [1.09, 1.12, 1.58, 1.89, 2.02, 2.24, 2.51], "Si172–H282": [1.59, 2.0, 2.52, 3.02, 3.42, 3.94, 4.31], "H281–H282": [1.97, 1.47, 0.85, 0.77, 0.76, 0.76, 0.75]}}, "r²SCAN": {"distance_along_it_angstrom": [0.0, 0.42, 0.87, 1.31, 2.02, 2.81, 3.61], "uncorrected_energy_eV": [0.0, 0.3, 1.17, 1.66, 1.44, 1.25, 1.19], "lengths_angstrom": {"C155–H282": [2.38, 2.47, 2.61, 2.7, 3.13, 3.61, 4.14], "C169–H281": [1.09, 1.1, 1.16, 1.5, 1.9, 2.14, 2.54], "Si172–H282": [1.59, 1.81, 2.26, 2.55, 3.12, 3.77, 4.34], "H281–H282": [1.98, 1.66, 1.28, 0.88, 0.77, 0.76, 0.75]}}}, "hydrogen's_vibrations_in_r²SCAN": {"moving_atoms_with_all_others_held": ["H281", "H282"], "harmonic_modes_per_cm": {"start": [1134, 1183, 1212, 1217, 1685, 2927], "top": ["504i", 416, 664, 1269, 1300, 2311], "end": [178, 338, 456, 507, 560, 4266]}, "zero_point_energy_to_add_eV": {"barrier": {"H": -0.211, "D": -0.149}, "reverse_barrier": {"H": -0.021, "D": -0.015}, "reaction_energy": {"H": -0.189, "D": -0.134}}}, "rates": {"about": "Estimates as (kT/h) exp(−barrier/kT), with any zero-point term above, and with no entropy or tunnelling. They are for atoms that already lie as at that end, so the supply of a reactant isn't in them. A barrier under 0.15 eV has none, nor has a path with no top between its ends, or an end that is held or that lies over a dip. The isotope ratio is from the harmonic partition functions of the modes above. An error of 0.1 eV is a factor of 18 at 125 °C, and of 6 at 400 °C.", "forward at 125 °C": {"log10_per_second": {"HSE06": -6.9, "HISS": -9.3, "r²SCAN": -5.3}, "spread_in_decades": 4.0, "rate_over_that_with_D_for_every_moving_H": 5.0}, "forward at 400 °C": {"log10_per_second": {"HSE06": 1.4, "HISS": 0.0, "r²SCAN": 2.4}, "spread_in_decades": 2.4, "rate_over_that_with_D_for_every_moving_H": 2.5}, "reverse at 125 °C": {"log10_per_second": {"HSE06": 7.5, "HISS": 7.2, "r²SCAN": 6.9}, "spread_in_decades": 0.6, "rate_over_that_with_D_for_every_moving_H": 2.1}, "reverse at 400 °C": {"log10_per_second": {"HSE06": 9.9, "HISS": 9.8, "r²SCAN": 9.6}, "spread_in_decades": 0.3, "rate_over_that_with_D_for_every_moving_H": 2.0}}, "electrons_in_HSE06": {"gap of 4H-SiC, eV": 3.13, "start": {"iao_charges": {"H281": 0.18, "H282": -0.27, "C169": -0.09, "C155": -0.79, "Si172": 1.12}, "localised orbitals over the valence edge of 4H-SiC": [{"eV": 0.56, "spin": "both", "filling": 1.0, "largest_shares": {"H282": 0.26, "C155": 0.1, "C160": 0.1, "C154": 0.08}}]}, "top": {"iao_charges": {"H281": 0.09, "H282": -0.18, "C169": -0.24, "C155": -0.76, "Si172": 1.21}, "localised orbitals over the valence edge of 4H-SiC": [{"eV": 2.7, "spin": "both", "filling": 1.0, "largest_shares": {"C169": 0.34, "H282": 0.13, "H281": 0.09}}]}, "end": {"iao_charges": {"H281": 0.02, "H282": -0.04, "C169": -0.3, "C155": -0.76, "Si172": 1.27}, "localised orbitals over the valence edge of 4H-SiC": [{"eV": 3.0, "spin": "both", "filling": 1.0, "largest_shares": {"C169": 0.43}}]}}, "ends_in_HSE06": {"start": [{"atom": "H281", "bonds_angstrom": {"C169": 1.091}}, {"atom": "H282", "bonds_angstrom": {"Si172": 1.59}}, {"atom": "C169", "bonds_angstrom": {"H281": 1.091, "C153": 1.621, "C155": 1.631, "C152": 1.643}, "bond_angles_degrees": [104.3, 104.6, 105.8, 112.5, 114.0, 114.4]}, {"atom": "C155", "bonds_angstrom": {"C169": 1.631, "Si173": 1.892, "Si140": 1.894, "Si172": 1.981}, "bond_angles_degrees": [104.1, 105.9, 109.0, 110.3, 111.8, 115.7]}, {"atom": "Si172", "bonds_angstrom": {"H282": 1.59, "O234": 1.701, "C154": 1.922, "C155": 1.981, "C160": 2.109}}], "end": [{"atom": "H281", "bonds_angstrom": {"H282": 0.75}}, {"atom": "H282", "bonds_angstrom": {"H281": 0.75}}, {"atom": "C169", "bonds_angstrom": {"C153": 1.589, "C152": 1.591, "C155": 1.593}, "bond_angles_degrees": [115.2, 115.6, 115.9]}, {"atom": "C155", "bonds_angstrom": {"C169": 1.593, "Si173": 1.9, "Si172": 1.925, "Si140": 1.935}, "bond_angles_degrees": [102.1, 104.1, 105.5, 107.7, 117.3, 118.4]}, {"atom": "Si172", "bonds_angstrom": {"O234": 1.649, "C154": 1.896, "C160": 1.909, "C155": 1.925}, "bond_angles_degrees": [100.5, 106.7, 107.8, 112.2, 114.2, 115.4]}]}, "near_atoms_in_HSE06_angstrom": {"start": {"H282": [0.53, -0.25, -0.58], "H281": [-0.97, 1.02, -0.76], "C169": [-0.96, 1.01, -1.85], "O246": [-0.09, -2.35, 0.04], "O234": [2.57, 0.38, 0.12], "Si177": [-0.05, -1.88, -1.56], "Si172": [1.83, 0.18, -1.4], "O280": [0.91, 1.26, 1.97], "Si192": [2.09, 0.2, 1.64], "C152": [-1.31, -0.55, -2.25], "C155": [0.56, 1.43, -2.26], "O226": [1.48, -1.25, 1.89], "Si202": [1.18, -2.57, 1.01], "C154": [1.67, -1.53, -2.25], "O264": [-3.19, -1.15, -0.09], "O233": [0.96, 3.3, -0.09], "Si190": [-0.17, 1.82, 3.02], "O249": [-1.45, 2.49, 2.27], "C153": [-2.1, 2.08, -2.31], "Si173": [1.1, 3.17, -1.72], "O229": [-0.88, 0.68, 3.87], "O225": [-3.83, 1.42, -0.01], "C160": [3.71, 0.74, -2.16], "Si137": [-1.34, -0.73, -4.16], "Si140": [0.76, 1.45, -4.14], "Si167": [-3.86, 1.68, -1.65], "Si170": [-1.78, 3.86, -1.75], "C124": [-0.92, 0.97, -4.84], "Si138": [-2.2, 2.18, -4.2]}, "top, those over 0.1 Å from the start": {"H282": [0.0, 0.0, 0.0], "H281": [-0.49, 0.52, -0.46], "O234": [2.42, 0.32, 0.08], "Si172": [1.98, 0.26, -1.53]}, "end, those over 0.1 Å from the start": {"H282": [-1.31, 0.0, 1.15], "H281": [-1.18, 0.42, 0.55], "O246": [-0.03, -2.1, 0.01], "O234": [2.23, 0.31, 0.05], "Si177": [-0.11, -1.94, -1.62], "Si172": [2.01, 0.27, -1.58], "O264": [-3.29, -1.21, -0.09]}}, "run_times": ["r²SCAN relaxation in our DFT code (280 atoms): 35 s on 16 vCPUs (AMD EPYC).", "r²SCAN single point with a search for lower states in our DFT code, 5 runs (279 to 281 atoms): 119 to 628 s each on 16 vCPUs (AMD EPYC, Intel Xeon).", "sketches of the reaction's routes from a model of springs: 3 s on 2 vCPUs (AMD EPYC).", "searches for saddles and their ends with a learned potential, and not DFT (281 atoms): 128 s on one shared H100.", "r²SCAN single point in our DFT code, 2 runs (281 atoms): 75 to 81 s each on 16 vCPUs (AMD EPYC 9755).", "r²SCAN relaxation of a reaction's end in our DFT code, 3 runs (279 to 281 atoms): 113 to 166 s each on 16 vCPUs (AMD EPYC, AMD EPYC 9755, Intel Xeon).", "r²SCAN elastic band in our DFT code (281 atoms): 572 s on 16 vCPUs (AMD EPYC).", "HSE06 relaxation in our DFT code (280 atoms): 266 s on 16 vCPUs (AMD EPYC).", "HSE06 single point with a search for lower states in our DFT code, 2 runs (279 to 280 atoms): 27 to 32 s each on one H200.", "HSE06 relaxation of a reaction's end in our DFT code, 2 runs (281 atoms): 13 to 14 s each on one H100.", "HSE06 elastic band in our DFT code (281 atoms): 88 s on one H100.", "HSE06 single point with a search for lower states in our DFT code, 3 runs (281 atoms): 31 to 49 s each on one H100.", "HSE06 relaxation of a reaction's end in our DFT code (279 atoms): 21 s on one H200.", "HISS single point with a search for lower states in our DFT code, 3 runs (281 atoms): 49 to 97 s each on one H100.", "HISS single point with a search for lower states in our DFT code, 2 runs (279 to 280 atoms): 42 to 51 s each on one H200.", "r²SCAN displacements of hydrogen in our DFT code, 3 runs (281 atoms): 255 to 434 s each on 16 vCPUs (AMD EPYC, Intel Xeon)."]}